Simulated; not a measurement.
{"material": "amorphous Ta₂O₅", "defect": "interstitial Fe", "method": "These results are calculated by density functional theory, in the hybrid HSE06 unless a key names another functional. The film is modelled by 6 periodic cells, with no surface, which were chosen from 8 for a low energy and a wide gap. First the learned potential PET-MAD-S 1.6 quenched them from the melt at about 70 K/ps, with springs to keep hot anions from pairing. r²SCAN then aged each by keeping whichever of over 100 local disturbances lowered it, and r²SCAN+rVV10 relaxed it to zero stress. Plain r²SCAN then relaxed its atoms once more. Each site is a random hollow of a cell. The film only relaxes about the defect, and isn't melted or annealed with it, so an impurity that was there during growth may be bonded otherwise. The search can move the defect by a bond or more, and to another place at each charge. Our plane-wave PAW DFT code relaxed each charge at fixed volume and spin, first in r²SCAN (500 eV) from distorted starts and from the neighbouring charges' structures, and then in HSE06 (450 eV) from the best of those, at Γ. Spin–orbit coupling and zero-point motion are left out. Charged cells have Kumagai and Oba's correction, and vertical levels that of Gake et al., both in our own code, with the film's dielectric constants from perturbation theory in r²SCAN, at Γ in one to three of its cells.", "known_error": "In our tests, mostly on vacancies, H and main-group guests in oxides and nitrides, a site's thermodynamic level in HSE06 moved by 0.05 eV in VASP at the same structures (root mean square), by 0.2 in a cell four times as large, and by 0.2 with 60% more starts, which moved a mean of six sites by 0.1. Most hardly moved, and a few by 1 eV or more. Those starts moved HSE06's vertical levels by 0.4 eV, and formation energies in both HSE06 and r²SCAN by 0.2, apart from two sites in Si₃N₄. Where we compared them, HSE06's gaps of such cells lay from about 1.5 eV under measured ones (SiO₂ and AlN) to about 1 over (Nb₂O₅), so whether a level near an edge is in a real film's gap isn't settled.", "check_against_measurements": "In HSE06, eleven vertical levels in amorphous oxides were 0.9 eV from measured absorption, photoemission and detrapping energies (root mean square), which misses our bar of 0.6, though an absorption also has the attraction that these leave out. The error in a change was 1.2 eV, against 2.1 for predicting none. HSE06's thermodynamic levels in two silicate glasses failed against redox potentials in melts: under 80% of pairs were in order, and changes were worse than predicting none. A melt compensates each charge and these cells don't, and the errors follow the defect's charge, by about 1 eV for each unit.", "definitions": "A level is the Fermi level at which two relaxed charges are equal in energy, whatever barrier lies between them. A vertical level keeps the atoms of its first charge, and has no attraction between electron and hole. Each method's edges are its own highest filled and lowest empty levels of the same cell with nothing added. They can be tail states, and they and the film's own traps can lie on the miscoordinated atoms that a fast quench leaves. U is the level at which a charge gains an electron less that at which it loses one. It is given only at sites where every carrier is on or beside the defect, and the spin on the Fe changes in both steps with no bond between anions made or broken, so its mean needn't be the difference of the mean levels. A carrier counts as spread if under about half of it lies in a sphere of 15 atoms' volume. So small a cell can't hold a shallow, hydrogen-like state. A state with no unpaired electron is spin-restricted. Each method has its own state of each charge, which is the lowest that it found, except that one with a spread carrier has to be 0.7 eV lower to count, and one with a carrier trapped elsewhere 0.5 eV. Charges that weren't tried can be lower, as the film itself can trap further carriers. A bond is any contact within 0.45 Å of the covalent radii's sum that no third atom bridges at over 80°. Formation energies have the Fermi level at the method's own valence edge, and exchange atoms with bcc Fe. They leave out what the glass itself gained, where undoing the defect shows a gain. If the Fe held all the change, its formal valence would be the charge. An atom's spin or share is that in its Voronoi cell.", "charges_tried": ["+4", "+3", "+2", "+1", "0"], "site": "3 of 6", "place_angstrom": [2.41, 4.71, 7.12], "the_host_cells_atoms_by_number_of_bonds_in_r2scan": {"O": {"2": 53, "3": 22}, "Ta": {"5": 11, "6": 16, "7": 3}}, "structure_before_relaxing_made_from_the_r2scan_host": {"lattice_angstrom": [[11.624, -0.407, 0.183], [-0.397, 11.579, -0.076], [0.184, -0.077, 10.814]], "positions_angstrom": {"O1": [2.91, 5.74, 5.23], "O2": [9.47, 3.87, 9.41], "O3": [9.46, 6.57, 5.04], "O4": [4.05, 11.35, 11.11], "O5": [1.87, 8.79, 4.01], "O6": [4.8, 4.68, 3.79], "O7": [8.58, 9.22, 6.25], "O8": [9.9, 10.97, 2.96], "O9": [0.18, 5.49, 5.6], "O10": [2.19, 9.93, 1.69], "O11": [-0.23, 8.32, 6.18], "O12": [9.39, 3.57, 1.46], "O13": [-0.16, 4.14, 3.32], "O14": [2.23, 11.22, 5.72], "O15": [3.24, 1.93, 1.43], "O16": [4.48, 6.99, 6.96], "O17": [4.44, 8.81, 9.88], "O18": [5.48, 8.97, 5.09], "O19": [1.56, 3.87, 1.14], "O20": [4.92, 6.21, 9.63], "O21": [5.24, 0.93, 8.6], "O22": [9.74, 9.31, 0.92], "O23": [8.48, 1.84, 3.33], "O24": [10.16, 2.31, 7.24], "O25": [7.59, 8.34, 3.46], "O26": [4.18, 1.59, 3.75], "O27": [10.09, -0.37, 7.92], "O28": [4.41, 3.44, 9.27], "O29": [1.49, 6.33, 2.96], "O30": [11.2, 1.51, 1.53], "O31": [-0.09, 6.08, 8.19], "O32": [5.13, 4.33, 6.66], "O33": [-0.27, 8.4, 2.58], "O34": [5.94, 2.55, 2.35], "O35": [7.23, 10.84, 2.43], "O36": [6.73, 3.68, 8.77], "O37": [1.76, 13.21, -1.05], "O38": [2.32, 7.27, 9.05], "O39": [6.88, 7.98, 7.79], "O40": [6.9, 8.16, 10.64], "O41": [7.65, 4.67, 3.51], "O42": [7.25, 4.02, 0.59], "O43": [9.58, 0.05, 10.85], "O44": [4.47, 10.83, 3.06], "O45": [11.07, 4.9, 0.4], "O46": [9.02, 6.4, 2.07], "O47": [0.69, 7.58, 11.17], "O48": [9.08, 4.74, 6.98], "O49": [2.39, 8.75, 6.8], "O50": [6.99, 10.84, 4.9], "O51": [8.37, 1.56, 9.04], "O52": [4.29, 4.05, 0.85], "O53": [3.9, 2.04, 6.41], "O54": [9.53, 7.35, 7.84], "O55": [-0.35, 10.74, 5.89], "O56": [5.95, 5.96, 11.87], "O57": [0.88, 0.93, 7.91], "O58": [3.18, -1.08, 8.9], "O59": [7.08, 11.04, 7.51], "O60": [3.07, 7.34, 1.13], "O61": [5.25, 8.53, 2.11], "O62": [0.72, -0.31, 0.19], "O63": [7.61, 5.75, 9.79], "O64": [0.04, 9.92, 8.49], "O65": [0.96, 2.04, 5.49], "O66": [4.92, 9.73, 7.63], "O67": [6.52, 6.42, 5.03], "O68": [2.02, 0.41, 3.39], "O69": [6.92, -0.78, 10.13], "O70": [1.96, 4.55, 9.61], "O71": [7.03, 2.34, 6.74], "O72": [9.84, 0.5, 5.37], "O73": [8.9, 9.35, 9.11], "O74": [9.72, 6.78, 10.38], "O75": [2.49, 3.43, 3.85], "Ta76": [10.29, 7.63, 1.27], "Ta77": [10.3, 11.22, 1.13], "Ta78": [0.98, 6.12, 9.67], "Ta79": [8.75, 0.09, 3.91], "Ta80": [5.81, 4.73, 10.26], "Ta81": [4.82, 5.68, 5.52], "Ta82": [10.14, 9.24, 7.38], "Ta83": [10.43, 6.03, 6.7], "Ta84": [1.26, 9.54, 5.57], "Ta85": [11.37, 3.35, 1.74], "Ta86": [1.44, 5.05, 4.26], "Ta87": [9.15, 4.9, 10.83], "Ta88": [5.32, 2.56, 7.62], "Ta89": [5.12, -0.74, 9.55], "Ta90": [1.64, 8.18, 2.1], "Ta91": [2.95, 3.08, 10.59], "Ta92": [7.98, 7.63, 9.27], "Ta93": [4.91, 7.6, 0.51], "Ta94": [6.03, 9.7, 3.36], "Ta95": [8.53, -0.27, 9.2], "Ta96": [7.65, 3.27, 2.39], "Ta97": [1.54, -0.26, 9.19], "Ta98": [6.67, 9.5, 6.53], "Ta99": [4.18, 3.25, 2.73], "Ta100": [2.67, 1.37, 5.02], "Ta101": [3.47, 0.06, 2.2], "Ta102": [11.16, 0.83, 6.7], "Ta103": [8.04, 6.6, 3.88], "Ta104": [8.47, 3.08, 7.84], "Ta105": [3.69, 8.22, 8.07], "Fe106": [2.41, 4.71, 7.12]}}, "gap_in_hse06_ev": 4.79, "gap_in_r2scan_ev": 3.71, "levels": [{"charges": "+4/+3", "above_valence_edge_in_hse06_ev": 0.91, "below_conduction_edge_in_hse06_ev": 3.89, "above_valence_edge_in_r2scan_ev": -0.33, "notes_on_hse06": ["Here a carrier lies mainly on the film's atoms beyond the defect's first neighbours at charge +4, in a trap that the film has anyway or that the defect made."]}, {"charges": "+3/+2", "above_valence_edge_in_hse06_ev": 2.12, "below_conduction_edge_in_hse06_ev": 2.67, "above_valence_edge_in_r2scan_ev": 1.68}, {"charges": "+2/+1", "above_valence_edge_in_hse06_ev": 4.24, "below_conduction_edge_in_hse06_ev": 0.55, "above_valence_edge_in_r2scan_ev": 3.16}, {"charges": "+1/0", "above_valence_edge_in_hse06_ev": 4.61, "below_conduction_edge_in_hse06_ev": 0.18, "above_valence_edge_in_r2scan_ev": 3.81, "notes_on_hse06": ["Here a carrier lies mainly on the film's atoms beyond the defect's first neighbours at charge 0, in a trap that the film has anyway or that the defect made."]}], "vertical_levels": [{"from_charge": "+3", "to_charge": "+2", "above_valence_edge_in_hse06_ev": 3.19, "below_conduction_edge_in_hse06_ev": 1.6}, {"from_charge": "+2", "to_charge": "+3", "above_valence_edge_in_hse06_ev": 0.71, "below_conduction_edge_in_hse06_ev": 4.08}, {"from_charge": "+1", "to_charge": "+2", "above_valence_edge_in_hse06_ev": 3.21, "below_conduction_edge_in_hse06_ev": 1.59}], "u_by_charge_in_hse06_ev": {"+2": 2.12}, "states_in_hse06": [{"charge": "+4", "unpaired_electrons": 6, "carriers": "some trapped elsewhere in the film", "lowest_of_the_charges_tried_at_fermi_levels": "below 0.91 eV", "formation_energy_in_r2scan_ev": -5.49, "correction_included_in_hse06_ev": 1.58, "bonds_of_the_added_Fe": "O at 2.03, O at 2.03, O at 2.04, O at 2.10, O at 2.12, O at 2.32, O at 2.33 Å", "atoms_with_most_spin": [{"atom": "Fe106", "spin": 4.28}, {"atom": "O59", "spin": 0.85, "from_the_added_atom_angstrom": 6.8, "bonds": "Ta at 2.02, Ta at 2.11 Å"}, {"atom": "O70", "spin": 0.14, "from_the_added_atom_angstrom": 2.0, "bonds": "Ta at 2.00, Fe at 2.03, Ta at 2.10 Å"}, {"atom": "O38", "spin": 0.12, "from_the_added_atom_angstrom": 2.0, "bonds": "Ta at 1.96, Ta at 2.00, Fe at 2.04 Å"}], "other_minima": [{"uncorrected_energy_over_this_in_hse06_ev": 1.01, "unpaired_electrons": 4, "carriers": "on or beside the defect"}, {"uncorrected_energy_over_this_in_hse06_ev": 1.06, "unpaired_electrons": 4, "carriers": "on or beside the defect"}], "unpaired_electrons_tried_in_either_method": [0, 2, 4, 6], "starts": {"HSE06": 3, "r²SCAN": 21}, "largest_force_ev_per_angstrom": 0.029, "relaxed_positions_of_atoms_that_moved_over_0.15_angstrom": {"O1": [2.87, 5.13, 6.09], "O5": [1.71, 9.02, 4.12], "O6": [4.62, 4.73, 3.86], "O10": [2.29, 9.84, 1.78], "O13": [0.2, 4.48, 3.22], "O14": [2.11, 11.35, 5.9], "O18": [5.5, 8.78, 5.03], "O19": [1.52, 3.87, 0.86], "O20": [4.84, 6.03, 9.46], "O22": [10.18, 9.29, 1.15], "O25": [7.45, 8.2, 3.3], "O28": [4.33, 3.55, 9.03], "O29": [2.34, 6.47, 3.65], "O30": [11.23, 1.59, 1.72], "O32": [5.28, 4.47, 6.8], "O33": [0.25, 7.66, 2.2], "O34": [5.95, 2.67, 2.45], "O36": [6.75, 3.52, 8.86], "O37": [1.99, 13.13, -1.16], "O38": [2.49, 6.92, 8.7], "O40": [6.75, 8.13, 10.57], "O43": [9.64, -0.05, 11.01], "O46": [9.19, 6.4, 2.02], "O47": [0.53, 7.75, 10.39], "O52": [4.39, 3.84, 0.71], "O55": [-0.51, 10.83, 5.92], "O56": [5.84, 5.93, 11.75], "O57": [0.73, 1.0, 8.04], "O60": [2.95, 7.2, 1.0], "O61": [5.01, 8.49, 2.06], "O62": [0.79, -0.16, 0.18], "O67": [6.62, 6.3, 5.0], "O70": [2.11, 4.52, 9.34], "O72": [9.69, 0.58, 5.45], "O74": [9.55, 6.83, 10.38], "Ta76": [10.53, 7.54, 1.02], "Ta77": [10.43, 11.31, 1.28], "Ta78": [0.91, 6.11, 9.51], "Ta84": [1.11, 9.71, 5.68], "Ta86": [1.68, 5.04, 4.59], "Ta90": [2.02, 8.06, 2.42], "Ta95": [8.61, -0.25, 9.37], "Ta98": [6.61, 9.39, 6.45], "Ta103": [8.14, 6.55, 3.73], "Ta105": [3.64, 8.38, 7.97], "Fe106": [3.53, 5.27, 8.1]}}, {"charge": "+3", "unpaired_electrons": 5, "carriers": "on or beside the defect", "lowest_of_the_charges_tried_at_fermi_levels": "above 0.91 eV and below 2.12 eV", "formation_energy_in_r2scan_ev": -5.82, "correction_included_in_hse06_ev": 1.1, "bonds_of_the_added_Fe": "O at 2.02, O at 2.03, O at 2.03, O at 2.09, O at 2.12, O at 2.30, O at 2.40 Å", "atoms_with_most_spin": [{"atom": "Fe106", "spin": 4.27}, {"atom": "O70", "spin": 0.14, "from_the_added_atom_angstrom": 2.0, "bonds": "Ta at 2.00, Fe at 2.03, Ta at 2.09 Å"}, {"atom": "O38", "spin": 0.13, "from_the_added_atom_angstrom": 2.0, "bonds": "Ta at 1.94, Fe at 2.02, Ta at 2.03 Å"}, {"atom": "O20", "spin": 0.11, "from_the_added_atom_angstrom": 2.0, "bonds": "Ta at 1.89, Fe at 2.03, Ta at 2.41 Å"}], "unpaired_electrons_tried_in_either_method": [1, 3, 5], "starts": {"HSE06": 2, "r²SCAN": 14}, "largest_force_ev_per_angstrom": 0.034, "relaxed_positions_of_atoms_that_moved_over_0.15_angstrom": {"O1": [2.87, 5.1, 6.09], "O5": [1.76, 8.99, 4.15], "O6": [4.62, 4.72, 3.85], "O10": [2.27, 9.83, 1.78], "O13": [0.19, 4.44, 3.23], "O14": [2.14, 11.32, 5.89], "O19": [1.54, 3.9, 0.88], "O20": [4.84, 6.02, 9.44], "O22": [10.16, 9.28, 1.14], "O25": [7.48, 8.27, 3.33], "O28": [4.32, 3.55, 9.0], "O29": [2.32, 6.44, 3.65], "O32": [5.32, 4.44, 6.77], "O33": [0.24, 7.65, 2.22], "O36": [6.75, 3.52, 8.84], "O37": [1.96, 13.14, -1.15], "O38": [2.49, 6.9, 8.72], "O46": [9.17, 6.43, 2.03], "O47": [0.54, 7.75, 10.41], "O52": [4.4, 3.83, 0.69], "O53": [4.02, 2.07, 6.32], "O56": [5.84, 5.92, 11.75], "O60": [2.97, 7.2, 1.04], "O61": [5.05, 8.49, 2.11], "O62": [0.78, -0.17, 0.16], "O70": [2.09, 4.5, 9.34], "O74": [9.56, 6.83, 10.38], "Ta76": [10.52, 7.54, 1.03], "Ta78": [0.91, 6.11, 9.51], "Ta84": [1.14, 9.67, 5.71], "Ta86": [1.67, 5.0, 4.59], "Ta90": [2.01, 8.05, 2.43], "Ta103": [8.12, 6.6, 3.74], "Ta105": [3.69, 8.37, 7.98], "Fe106": [3.51, 5.26, 8.11]}}, {"charge": "+2", "unpaired_electrons": 4, "carriers": "on or beside the defect", "lowest_of_the_charges_tried_at_fermi_levels": "above 2.12 eV and below 4.24 eV", "formation_energy_in_r2scan_ev": -4.15, "correction_included_in_hse06_ev": 0.64, "bonds_of_the_added_Fe": "O at 1.97, O at 2.09, O at 2.10, O at 2.16 Å", "atoms_with_most_spin": [{"atom": "Fe106", "spin": 3.72}], "unpaired_electrons_tried_in_either_method": [0, 2, 4], "starts": {"HSE06": 1, "r²SCAN": 17}, "largest_force_ev_per_angstrom": 0.05, "relaxed_positions_of_atoms_that_moved_over_0.15_angstrom": {"O1": [2.89, 5.0, 5.92], "O5": [1.84, 8.9, 4.31], "O6": [4.59, 4.74, 3.67], "O10": [2.25, 9.85, 1.89], "O13": [0.05, 4.36, 3.25], "O14": [2.16, 11.3, 5.88], "O16": [4.48, 6.83, 6.77], "O20": [4.89, 6.24, 9.47], "O22": [10.09, 9.28, 1.13], "O28": [4.28, 3.64, 8.97], "O29": [2.18, 6.36, 3.59], "O32": [5.5, 4.23, 6.46], "O33": [0.18, 7.76, 2.29], "O38": [2.47, 6.88, 8.75], "O47": [0.52, 7.75, 10.46], "O49": [2.5, 8.74, 7.02], "O52": [4.38, 3.86, 0.64], "O56": [5.83, 5.92, 11.77], "O57": [0.77, 1.03, 8.0], "O58": [3.2, -0.87, 8.89], "O64": [0.15, 9.95, 8.33], "O67": [6.55, 6.37, 4.87], "O70": [1.89, 4.43, 9.44], "O71": [7.13, 2.21, 6.79], "O74": [9.55, 6.83, 10.38], "O75": [2.47, 3.28, 3.86], "Ta76": [10.5, 7.54, 1.05], "Ta78": [0.9, 6.13, 9.52], "Ta81": [4.96, 5.53, 5.38], "Ta84": [1.26, 9.59, 5.9], "Ta86": [1.57, 4.92, 4.51], "Ta90": [1.97, 8.09, 2.52], "Ta103": [8.12, 6.61, 3.73], "Ta105": [3.92, 8.07, 8.04], "Fe106": [3.11, 5.09, 7.88]}}, {"charge": "+1", "unpaired_electrons": 3, "carriers": "on or beside the defect", "lowest_of_the_charges_tried_at_fermi_levels": "above 4.24 eV and below 4.61 eV", "formation_energy_in_r2scan_ev": -0.98, "correction_included_in_hse06_ev": 0.26, "bonds_of_the_added_Fe": "O at 1.98, O at 1.99, O at 2.19, O at 2.36 Å", "atoms_with_most_spin": [{"atom": "Fe106", "spin": 3.27}, {"atom": "Ta78", "spin": -0.22, "from_the_added_atom_angstrom": 2.7, "bonds": "O at 1.80, O at 1.93, O at 1.96, O at 1.97, O at 2.11 Å"}], "other_minima": [{"uncorrected_energy_over_this_in_hse06_ev": 0.18, "unpaired_electrons": 3}, {"uncorrected_energy_over_this_in_hse06_ev": 0.23, "unpaired_electrons": 5, "carriers": "some trapped elsewhere in the film"}, {"uncorrected_energy_over_this_in_hse06_ev": 0.37, "unpaired_electrons": 5, "carriers": "some trapped elsewhere in the film"}], "unpaired_electrons_tried_in_either_method": [1, 3, 5], "starts": {"HSE06": 4, "r²SCAN": 17}, "largest_force_ev_per_angstrom": 0.022, "relaxed_positions_of_atoms_that_moved_over_0.15_angstrom": {"O1": [2.9, 5.07, 5.85], "O5": [1.87, 8.89, 4.34], "O6": [4.59, 4.75, 3.68], "O10": [2.26, 9.87, 1.9], "O13": [0.01, 4.34, 3.25], "O14": [2.17, 11.3, 5.88], "O16": [4.54, 6.91, 6.72], "O20": [4.93, 6.31, 9.5], "O22": [10.11, 9.27, 1.09], "O28": [4.28, 3.63, 9.03], "O29": [2.15, 6.35, 3.53], "O31": [-0.25, 6.03, 8.08], "O32": [5.5, 4.26, 6.49], "O33": [0.18, 7.8, 2.3], "O38": [2.48, 6.86, 8.78], "O47": [0.53, 7.71, 10.44], "O49": [2.5, 8.72, 7.05], "O52": [4.37, 3.92, 0.69], "O57": [0.78, 1.05, 8.02], "O58": [3.21, -0.85, 8.87], "O64": [0.17, 9.95, 8.31], "O67": [6.54, 6.37, 4.83], "O70": [1.79, 4.3, 9.48], "O74": [9.56, 6.82, 10.36], "O75": [2.46, 3.28, 3.86], "Ta76": [10.53, 7.52, 1.02], "Ta78": [0.88, 6.05, 9.47], "Ta81": [4.94, 5.55, 5.41], "Ta84": [1.28, 9.58, 5.93], "Ta86": [1.55, 4.93, 4.48], "Ta90": [1.97, 8.12, 2.53], "Ta103": [8.1, 6.61, 3.71], "Ta105": [3.9, 7.98, 8.1], "Fe106": [2.71, 4.91, 7.82]}}, {"charge": "0", "unpaired_electrons": 2, "carriers": "some trapped elsewhere in the film", "lowest_of_the_charges_tried_at_fermi_levels": "above 4.61 eV", "formation_energy_in_r2scan_ev": 2.83, "bonds_of_the_added_Fe": "O at 1.99, O at 1.99, O at 2.17, O at 2.39 Å", "atoms_with_most_spin": [{"atom": "Fe106", "spin": 3.25}, {"atom": "Ta78", "spin": -0.35, "from_the_added_atom_angstrom": 2.7, "bonds": "O at 1.80, O at 1.93, O at 1.96, O at 1.98, O at 2.14 Å"}, {"atom": "Ta83", "spin": -0.25, "from_the_added_atom_angstrom": 4.5, "bonds": "O at 1.93, O at 1.94, O at 1.97, O at 1.98, O at 2.00, O at 2.13 Å"}, {"atom": "Ta105", "spin": -0.16, "from_the_added_atom_angstrom": 3.3, "bonds": "O at 1.87, O at 1.91, O at 1.92, O at 2.04, O at 2.06, O at 2.42 Å"}], "other_minima": [{"uncorrected_energy_over_this_in_hse06_ev": 0.03, "unpaired_electrons": 4}, {"uncorrected_energy_over_this_in_hse06_ev": 0.09, "unpaired_electrons": 2}, {"uncorrected_energy_over_this_in_hse06_ev": 0.12, "unpaired_electrons": 4}, {"uncorrected_energy_over_this_in_hse06_ev": 0.17, "unpaired_electrons": 2}], "unpaired_electrons_tried_in_either_method": [0, 2, 4], "starts": {"HSE06": 5, "r²SCAN": 23}, "largest_force_ev_per_angstrom": 0.024, "relaxed_positions_of_atoms_that_moved_over_0.15_angstrom": {"O1": [2.9, 5.05, 5.84], "O5": [1.9, 8.85, 4.31], "O6": [4.59, 4.72, 3.66], "O10": [2.24, 9.86, 1.88], "O13": [0.0, 4.32, 3.23], "O14": [2.18, 11.29, 5.84], "O16": [4.52, 6.9, 6.69], "O20": [4.94, 6.31, 9.49], "O22": [10.13, 9.25, 1.09], "O28": [4.3, 3.63, 9.03], "O29": [2.14, 6.32, 3.5], "O31": [-0.23, 6.04, 8.08], "O32": [5.51, 4.26, 6.49], "O33": [0.16, 7.78, 2.31], "O38": [2.47, 6.87, 8.74], "O43": [9.64, -0.1, 10.89], "O47": [0.57, 7.69, 10.48], "O49": [2.51, 8.75, 7.02], "O52": [4.36, 3.92, 0.69], "O57": [0.78, 1.03, 8.02], "O58": [3.19, -0.89, 8.87], "O67": [6.51, 6.38, 4.8], "O70": [1.8, 4.27, 9.45], "O74": [9.57, 6.82, 10.35], "O75": [2.45, 3.26, 3.83], "Ta76": [10.54, 7.5, 1.01], "Ta78": [0.9, 6.03, 9.48], "Ta81": [4.93, 5.54, 5.4], "Ta84": [1.29, 9.56, 5.89], "Ta86": [1.55, 4.91, 4.46], "Ta90": [1.96, 8.09, 2.5], "Ta103": [8.09, 6.6, 3.7], "Ta105": [3.89, 7.98, 8.08], "Fe106": [2.71, 4.93, 7.81]}}]}